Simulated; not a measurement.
{"step": "Mo(HF)N* → MoN* + HF*", "face": "β-Mo₂N(001)", "about": "Part of a network of reactions for the thermal atomic layer deposition of Mo2N on itself. The slab was cut from the crystal at rev-vdW-DF2's lattice (a = 4.244, c = 7.987 Å), and is 10.3 Å thick, with its lowest 67% of atoms held and Mo and N outermost. In rev-vdW-DF2 it had the lowest surface energy of 12 endings with the film's own formula, of 8 low-index faces that aren't polar, each in its smallest cell. In rev-vdW-DF2's tests of this slab with Cl, CO and an adatom, a finer k-mesh than the energies' moved an energy of adsorption by up to 0.03 eV (1.3%), a wider cell (where the site was the same) by 0.01 eV (0.4%), and more held layers by 0.01 eV (0.6%), where the percentages are of those energies' mean size. In rev-vdW-DF2 3.5% of the bulk crystal's phonon modes are imaginary, down to 125i cm⁻¹, so it may distort, though this slab didn't. By that functional's static energies this ending would take up more N wherever the film is stable, so a lone fragment here binds to a face that would probably be partly covered. Vibrations are taken on a rigid slab, so by the reduced mass the stretch of a bond to one of its N, other than H's, can be a quarter or more too low. The film is taken to be this form of the crystal, though it may grow in another, or be amorphous.", "method": "Plane-wave PAW DFT in our DFT code. rev-vdW-DF2 made the structures and vibrations, from starts that learned potentials proposed, and r²SCAN+rVV10, optB88-vdW and RPBE are single points on those structures. optB88-vdW is close kin to rev-vdW-DF2, so their agreement shows little, and RPBE has no dispersion, so it binds large fragments too weakly. A star marks what is adsorbed. Each fragment is alone in its cell on a clean face, where a film that grows is crowded and rough. Energies are electronic, with no zero-point energy unless they say so. The slab is Mo72N36, with its lowest 72 atoms held, in a cell of 1.08 nm² by 27.5 Å, with a dipole correction. Its k-mesh is 2×2 shifted for structures and 3×3 shifted for energies, which are extrapolated from a Gaussian smearing of 0.2 eV. Each energy had a search for lower electronic states. rev-vdW-DF2's also tested for a magnet, and the other methods have spin only where it found one. Wavenumbers are with the slab held still, so by the reduced mass the stretch of a bond to one of its atoms is too low, by up to about half where that atom is much the lighter. Reactants and products are each at their lowest found, and apart, from runs that aren't among those timed here. Atoms count as bonded within 1.22 times the sum of their covalent radii plus 0.1 Å, and hollows of different stacking aren't told apart.", "search": "The learned potential PET-MAD began 18 scans and 40 guesses with the bonds half made, and refined the lowest, which it also tried at 24 other places. Another learned potential climbed from 32 copies of the lowest tops. DFT tried 4 of the lowest paths, and a lower one may exist. Moves between sites and conformers are taken to be faster than the step. One calculator jumped between all these structures, which is the likely cause of any warning on its trajectory's energy.", "known_errors": ["Against 15 barriers of small molecules on Ru, Rh, Ir and NiAl, derived from measurements (three are those of functionals that match molecular beams, one of them RPBE), the mean absolute error was 0.41 eV (46% of the mean size) in rev-vdW-DF2, 0.50 (55%) in r²SCAN+rVV10, 0.35 (39%) in optB88-vdW and 0.16 (18%) in RPBE. On average rev-vdW-DF2 put the 7 from the gas 0.56 eV (77%) too low, the 5 splittings on the surface 0.29 eV (31%) too low and the 3 recombinations 0.28 eV (22%) too high. In rev-vdW-DF2, 29 differences between them of over 0.2 eV (0.87 on average) were 58% off, and 86% had the right sign. So rev-vdW-DF2 missed our pass mark (0.2 eV and 25%, with differences under 50% off and 85% right in sign). RPBE met it. Trends between faces are barely tested. No measured case had a halogen, a precursor or a large ligand, or was on Mo or a silicide.", "In all 26 whole reactions that were checked against tabulated enthalpies (of metal halides, carbonyls and RuO₄), all four methods put the way from the gaseous precursor to the film too far uphill, by a mean 1.6 to 1.9 eV a molecule (47% to 57% of the mean size). Their spread doesn't show this error, and how it's shared among the steps is unknown.", "A random 162 steps were searched again on PET-MAD alone, about three times as hard and from another seed. In rev-vdW-DF2 its top was over 0.1 eV lower (about 14% of a typical barrier) in 24, and that much higher in 11. Only 10 of the lower ones were converged saddles that lead to the products, and those were at most 0.5 eV lower.", "As a test of the program alone, VASP made r²SCAN+rVV10 single points on the same structures for 1099 steps of smaller fragments without spin. Its barriers differed from our DFT code's by a mean 0.004 eV (0.6% of their mean size), and by at most 0.03."], "outcome": "The top is a saddle that was converged on DFT's forces, with a negative curvature along its mode. DFT relaxations from its two sides gave the structures before and after it. Those could stop at 0.05 eV/Å, so either may be a shelf and no true minimum.", "top_above_the_reactants_eV": {"rev-vdW-DF2": 0.29, "r²SCAN+rVV10": 0.34, "optB88-vdW": 0.27, "RPBE": 0.24, "range": "0.10 eV, 35% of their mean size (0.07 eV without RPBE)"}, "reaction_energy_eV": {"rev-vdW-DF2": 0.26, "r²SCAN+rVV10": 0.32, "optB88-vdW": 0.24, "RPBE": 0.33, "range": "0.09 eV, 31% of their mean size (0.08 eV without RPBE)", "signs": "agree"}, "rates": {"about": "By transition-state theory, at kT/h over the highest in free energy of the top and the two sides, with no tunnelling, diffusion or count of equivalent paths. Where two fragments meet, a constant is per site, and is to be multiplied by both coverages. The adsorbate's atoms vibrate harmonically on a rigid slab, with imaginary modes and those under 50 cm⁻¹ raised to that, which understates the entropy of what is loosely bound.", "°C": [200, 300, 400], "forward": {"rev-vdW-DF2_zero_point_change_to_the_top_eV": 0.01, "rev-vdW-DF2_prefactor_over_the_top_at_300_°C_per_s": "5.8e+12", "log10_rate_constant_per_s": {"rev-vdW-DF2": [9.5, 10.1, 10.5], "r²SCAN+rVV10": [8.9, 9.6, 10.1], "optB88-vdW": [9.8, 10.3, 10.7], "RPBE": [9.4, 10.1, 10.7], "range": [0.9, 0.7, 0.6], "range_without_RPBE": [0.9, 0.7, 0.6]}}, "backward": {"rev-vdW-DF2_zero_point_change_to_the_top_eV": -0.01, "rev-vdW-DF2_prefactor_over_the_top_at_300_°C_per_s": "4.3e+12", "log10_rate_constant_per_s": {"rev-vdW-DF2": [12.4, 12.4, 12.5], "r²SCAN+rVV10": [12.4, 12.5, 12.5], "optB88-vdW": [12.4, 12.5, 12.5], "RPBE": [13.0, 13.1, 13.1], "range": [0.6, 0.7, 0.6], "range_without_RPBE": [0.0, 0.1, 0.0]}}}, "in_rev-vdW-DF2": {"apart": {"Mo(HF)N*": "Mo to 4 Mo; N to 2 Mo", "MoN*": "Mo to 4 Mo; N to 2 Mo", "HF*": "F to 1 Mo"}, "along_the_path": {"before": {"eV_against_the_top_on_the_structures_mesh": -0.29, "parting_Mo1–F2_Å": 2.25, "bonded": "Mo to 4 Mo; N to 2 Mo"}, "top": {"eV_against_the_top_on_the_structures_mesh": 0.0, "parting_Mo1–F2_Å": 3.1, "bonded": "Mo to 4 Mo; N to 2 Mo"}, "after": {"eV_against_the_top_on_the_structures_mesh": -0.14, "parting_Mo1–F2_Å": 3.59, "bonded": "Mo to 4 Mo; F to 1 Mo; N to 2 Mo"}}, "at_the_top": {"bonds_to_the_slab_Å": {"Mo1–Mo(s)": [2.44, 2.51, 3.07, 3.19], "N4–Mo(s)": [2.09, 2.11]}, "own_bonds_Å": {"F2–H3": 0.98, "Mo1–N4": 1.82}, "bader_charge_e": -0.67, "bader_charges_e": {"Mo1": 0.68, "F2": -0.76, "H3": 0.57, "N4": -1.15}, "work_function_eV": {"clean": 4.15, "with_it": 4.33}, "d_band_centre_of_the_bonded_atoms_when_clean_eV": -0.3, "largest_move_of_a_slab_atom_Å": 0.21, "wavenumbers_cm-1": "96i 65 115 134 149 180 318 371 431 557 724 2906", "structure_Å": "Mo1 0.00 0.00 1.50; F2 -1.54 -2.50 2.50; H3 -1.91 -1.91 1.81; N4 0.08 1.81 1.31; Mo(s) 1.47 2.26 -0.20; Mo(s) -1.45 -0.68 -0.34; Mo(s) -1.32 2.19 -0.19; Mo(s) 1.69 -0.66 -0.23"}}, "notes": ["In RPBE the top lies below the reactants or the products, so the barrier is only the rise to the higher of those."], "run_times": ["a search for a fragment's poses with the learned potential PET-MAD (112 atoms): 1,350 s on 16 vCPUs (Intel Xeon).", "a search for a step's saddles with the learned potential PET-MAD (112 atoms): 2,643 s on 16 vCPUs (Intel Xeon).", "rev-vdW-DF2 search for a saddle and its ends in our DFT code, with the learned potential PET-MAD choosing the steps, 2 runs (112 atoms): 862 to 3,485 s each on 16 vCPUs (Intel Xeon).", "rev-vdW-DF2 relaxation of a slab in our DFT code (108 atoms): 56 s on 16 vCPUs (AMD EPYC).", "rev-vdW-DF2 single point on a slab in our DFT code, with a search for lower electronic states, 3 runs (108 to 112 atoms): 31 to 1,487 s each on 16 vCPUs (AMD EPYC, Intel Xeon).", "r²SCAN+rVV10 single point on a slab in our DFT code, with a search for lower electronic states, 2 runs (108 to 112 atoms): 210 to 227 s each on 16 vCPUs (AMD EPYC).", "optB88-vdW single point on a slab in our DFT code, with a search for lower electronic states, 2 runs (108 to 112 atoms): 93 to 95 s each on 16 vCPUs (AMD EPYC, Intel Xeon).", "RPBE single point on a slab in our DFT code, with a search for lower electronic states, 2 runs (108 to 112 atoms): 80 to 122 s each on 16 vCPUs (AMD EPYC, Intel Xeon).", "searches for saddles and their ends with a learned potential, and not DFT (112 atoms): 38 s on one shared H100.", "rev-vdW-DF2 force constants of an adsorbate by finite differences in our DFT code (112 atoms): 696 s on 16 vCPUs (AMD EPYC)."]}